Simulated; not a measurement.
{"series": "Ga on the Hf site of amorphous HfO₂ in a stack of amorphous HfO₂ on amorphous InGa₃Zn₂O₈, by its depth at interface 1, amorphous InGa₃Zn₂O₈ under amorphous HfO₂", "what_changes": "its depth, and with it the local bonds and strain, and the potential of any built-in field, which in a glass is an accident of this small cell", "about": "These values are gathered from the members' own records, and the series may have further members that aren't given here. A pair of members is compared in the methods that have both. The methods disagree on it if two put it in opposite orders, each by more than any stated margin, and it's otherwise too close to tell if one is within that margin. Signs are counted likewise. A percentage is null where the mean size is within the margin. Agreement between methods doesn't show that they're right.", "quantities": [{"quantity": "the level 0/−1, in eV over the valence edge of amorphous InGa₃Zn₂O₈", "methods_and_checks": ["Plane-wave PAW DFT, with waves that fade out about a cutoff of 510 eV and end at 561, the one k-point (¼, ¼, ¼) and 0.01 eV of Gaussian smearing. The meta-GGA r²SCAN and the screened hybrid HSE06 each relaxed all the atoms, at a fixed lattice. Each cell is a periodic stack of 200 to 350 atoms or so, and a charge's images are corrected for in a model of layered dielectrics. Each charge has the lowest form that a search found near that site with the charge kept at the defect. Where a level lies outside the stack's gap, one of its charges is only metastable, and may lie several eV over a form that gives its carrier to the bands. A layer's band edges are calculated apart, in the same functional on a k-mesh, and lined up by the potential at its inner atoms. They are the bulk material's, and lack a thin layer's confinement, though a monolayer's are those of the lone sheet. A crystal's have r²SCAN's shift from spin–orbit coupling, which nothing else has, and a glass's lie in the tails of its bands. Against 10 measured levels of dangling bonds at Si and SiC under SiO₂, HSE06 was 0.58 eV off on average (28% of the gap). That failed our check, as it did no better between like cases than predicting no change. On Si its +1/0 levels were on average 0.31 eV too low (28%), and its 0/−1 levels 0.13 eV too high (12%). On SiC those of a C adatom over a second-layer C, which may not be the measured centre, were 2.01 eV too high (62%). Against 46 measured levels of main-group defects in bulk crystals, placed in the middle of such stacks' channels, HSE06 gave a value for 43, and was 0.13 eV off on average (7% of the gap). That missed our marks, but beat predicting no change between like cases. Against 24 measured levels of transition metals placed likewise, HSE06 was 0.18 eV off on average (13% of the gap). That passed our check. Against 9 measured levels in insulators, which are less surely assigned, HSE06 gave a value for 7, and was 0.54 eV off on average (8% of the insulator's calculated gap), mostly too low. That missed our marks, but beat predicting no change between like cases. Against 36 measured valence offsets at insulators, HSE06 was 0.73 eV off on average (36% of their size), mostly too low. That missed our marks, but beat predicting no change between like cases. HSE06's isotropic hyperfine couplings were a median of 22% from 9 measured ones. That missed our marks, but beat predicting no change between like cases."], "members": [{"member": "0.5 Å into the amorphous HfO₂ from interface 1, amorphous InGa₃Zn₂O₈ under amorphous HfO₂ (at Hf161, which was bonded to six O)", "note": "In HSE06's charge 0 and −1 the atoms that have moved or rebonded reach nearly or right across the cell, so that form may need its own periodic images. A cell of twice the area gave no check of it.", "HSE06": 1.22, "HISS": 1.77, "TASK": 0.28}, {"member": "1.7 Å into the amorphous HfO₂ from interface 1, amorphous InGa₃Zn₂O₈ under amorphous HfO₂ (at Hf174, which was bonded to five O)", "HSE06": 1.05, "HISS": 1.6, "TASK": 0.32}, {"member": "1.9 Å into the amorphous HfO₂ from interface 1, amorphous InGa₃Zn₂O₈ under amorphous HfO₂ (at Hf178, which was bonded to six O)", "note": "In HSE06 these two charges are never the lowest together. In HSE06's charge +1 the stack's own anions have bonded to each other (O97–O193), which takes two holes. A level that makes such a bond may be the stack's own, and the search reaches it beside only some defects. In HSE06's charge +1 the atoms that have moved or rebonded reach nearly or right across the cell, so that form may need its own periodic images. ", "HSE06": 1.53, "HISS": 1.85, "TASK": 0.68, "r²SCAN": 0.8}, {"member": "6.1 Å into the amorphous HfO₂ from interface 1, amorphous InGa₃Zn₂O₈ under amorphous HfO₂ (at Hf180, which was bonded to seven O)", "note": "In HSE06 these two charges are never the lowest together. In HSE06 these atoms have left their sites in the clean stack, by up to 1.8 Å: in charge +2 and +1, O239. The energies and levels of such a charge include that rearrangement. In HSE06's charge +2 and +1 the stack's own anions have bonded to each other (O239–O248), which takes two holes. A level that makes such a bond may be the stack's own, and the search reaches it beside only some defects. ", "HSE06": 1.43, "HISS": 2.08, "TASK": 0.42, "r²SCAN": 0.56}], "agreement": {"margin": 0.05, "HISS against HSE06": {"on_each_member's_sign": {"agree": 4, "disagree": 0}, "on_each_pair's_order": {"agree": 5, "disagree": 1}, "mean_difference": 0.518, "mean_absolute_difference_as_percent_of_the_mean_size": 39.6, "mean_absolute_difference_in_changes_between_members_as_percent_of_their_mean_size": 60.0}, "TASK against HSE06": {"on_each_member's_sign": {"agree": 4, "disagree": 0}, "on_each_pair's_order": {"agree": 5, "disagree": 0, "too_close_to_tell": 1}, "mean_difference": -0.882, "mean_absolute_difference_as_percent_of_the_mean_size": 67.5, "mean_absolute_difference_in_changes_between_members_as_percent_of_their_mean_size": 56.4}, "r²SCAN against HSE06": {"on_each_member's_sign": {"agree": 2, "disagree": 0}, "on_each_pair's_order": {"agree": 1, "disagree": 0}, "mean_difference": -0.8, "mean_absolute_difference_as_percent_of_the_mean_size": 54.1, "mean_absolute_difference_in_changes_between_members_as_percent_of_their_mean_size": 140.0}}}, {"quantity": "the formation energy of charge 0, in eV, with atoms exchanged with their elements", "methods_and_checks": ["Plane-wave PAW DFT, with waves that fade out about a cutoff of 510 eV and end at 561, the one k-point (¼, ¼, ¼) and 0.01 eV of Gaussian smearing. The meta-GGA r²SCAN and the screened hybrid HSE06 each relaxed all the atoms, at a fixed lattice. Each cell is a periodic stack of 200 to 350 atoms or so, and a charge's images are corrected for in a model of layered dielectrics. Each charge has the lowest form that a search found near that site with the charge kept at the defect. Where a level lies outside the stack's gap, one of its charges is only metastable, and may lie several eV over a form that gives its carrier to the bands. A layer's band edges are calculated apart, in the same functional on a k-mesh, and lined up by the potential at its inner atoms. They are the bulk material's, and lack a thin layer's confinement, though a monolayer's are those of the lone sheet. A crystal's have r²SCAN's shift from spin–orbit coupling, which nothing else has, and a glass's lie in the tails of its bands. Against 10 measured levels of dangling bonds at Si and SiC under SiO₂, HSE06 was 0.58 eV off on average (28% of the gap). That failed our check, as it did no better between like cases than predicting no change. On Si its +1/0 levels were on average 0.31 eV too low (28%), and its 0/−1 levels 0.13 eV too high (12%). On SiC those of a C adatom over a second-layer C, which may not be the measured centre, were 2.01 eV too high (62%). Against 46 measured levels of main-group defects in bulk crystals, placed in the middle of such stacks' channels, HSE06 gave a value for 43, and was 0.13 eV off on average (7% of the gap). That missed our marks, but beat predicting no change between like cases. Against 24 measured levels of transition metals placed likewise, HSE06 was 0.18 eV off on average (13% of the gap). That passed our check. Against 9 measured levels in insulators, which are less surely assigned, HSE06 gave a value for 7, and was 0.54 eV off on average (8% of the insulator's calculated gap), mostly too low. That missed our marks, but beat predicting no change between like cases. Against 36 measured valence offsets at insulators, HSE06 was 0.73 eV off on average (36% of their size), mostly too low. That missed our marks, but beat predicting no change between like cases. HSE06's isotropic hyperfine couplings were a median of 22% from 9 measured ones. That missed our marks, but beat predicting no change between like cases."], "members": [{"member": "0.5 Å into the amorphous HfO₂ from interface 1, amorphous InGa₃Zn₂O₈ under amorphous HfO₂ (at Hf161, which was bonded to six O)", "note": "In HSE06's charge 0 and −1 the atoms that have moved or rebonded reach nearly or right across the cell, so that form may need its own periodic images. A cell of twice the area gave no check of it.", "HSE06": 7.26, "HISS": 7.45}, {"member": "1.7 Å into the amorphous HfO₂ from interface 1, amorphous InGa₃Zn₂O₈ under amorphous HfO₂ (at Hf174, which was bonded to five O)", "HSE06": 6.95, "HISS": 7.27}, {"member": "1.9 Å into the amorphous HfO₂ from interface 1, amorphous InGa₃Zn₂O₈ under amorphous HfO₂ (at Hf178, which was bonded to six O)", "note": "In HSE06's charge +1 the stack's own anions have bonded to each other (O97–O193), which takes two holes. A level that makes such a bond may be the stack's own, and the search reaches it beside only some defects. In HSE06's charge +1 the atoms that have moved or rebonded reach nearly or right across the cell, so that form may need its own periodic images. ", "HSE06": 6.95, "HISS": 7.42, "r²SCAN": 6.88}, {"member": "6.1 Å into the amorphous HfO₂ from interface 1, amorphous InGa₃Zn₂O₈ under amorphous HfO₂ (at Hf180, which was bonded to seven O)", "note": "In HSE06 these atoms have left their sites in the clean stack, by up to 1.8 Å: in charge +2 and +1, O239. The energies and levels of such a charge include that rearrangement. In HSE06's charge +2 and +1 the stack's own anions have bonded to each other (O239–O248), which takes two holes. A level that makes such a bond may be the stack's own, and the search reaches it beside only some defects. ", "HSE06": 7.74, "HISS": 7.9, "r²SCAN": 7.86}], "agreement": {"margin": 0.05, "all methods": {"on_each_member's_sign": {"agree": 4, "disagree": 0}, "on_each_pair's_order": {"agree": 4, "disagree": 0, "too_close_to_tell": 2}}, "HISS against HSE06": {"on_each_member's_sign": {"agree": 4, "disagree": 0}, "on_each_pair's_order": {"agree": 4, "disagree": 0, "too_close_to_tell": 2}, "mean_difference": 0.285, "mean_absolute_difference_as_percent_of_the_mean_size": 3.9, "mean_absolute_difference_in_changes_between_members_as_percent_of_their_mean_size": 39.6}, "r²SCAN against HSE06": {"on_each_member's_sign": {"agree": 2, "disagree": 0}, "on_each_pair's_order": {"agree": 1, "disagree": 0}, "mean_difference": 0.025, "mean_absolute_difference_as_percent_of_the_mean_size": 1.3, "mean_absolute_difference_in_changes_between_members_as_percent_of_their_mean_size": 24.1}}}, {"quantity": "the formation energy of charge −1, in eV, with atoms exchanged with their elements and the Fermi level at the valence edge of amorphous InGa₃Zn₂O₈", "methods_and_checks": ["Plane-wave PAW DFT, with waves that fade out about a cutoff of 510 eV and end at 561, the one k-point (¼, ¼, ¼) and 0.01 eV of Gaussian smearing. The meta-GGA r²SCAN and the screened hybrid HSE06 each relaxed all the atoms, at a fixed lattice. Each cell is a periodic stack of 200 to 350 atoms or so, and a charge's images are corrected for in a model of layered dielectrics. Each charge has the lowest form that a search found near that site with the charge kept at the defect. Where a level lies outside the stack's gap, one of its charges is only metastable, and may lie several eV over a form that gives its carrier to the bands. A layer's band edges are calculated apart, in the same functional on a k-mesh, and lined up by the potential at its inner atoms. They are the bulk material's, and lack a thin layer's confinement, though a monolayer's are those of the lone sheet. A crystal's have r²SCAN's shift from spin–orbit coupling, which nothing else has, and a glass's lie in the tails of its bands. Against 10 measured levels of dangling bonds at Si and SiC under SiO₂, HSE06 was 0.58 eV off on average (28% of the gap). That failed our check, as it did no better between like cases than predicting no change. On Si its +1/0 levels were on average 0.31 eV too low (28%), and its 0/−1 levels 0.13 eV too high (12%). On SiC those of a C adatom over a second-layer C, which may not be the measured centre, were 2.01 eV too high (62%). Against 46 measured levels of main-group defects in bulk crystals, placed in the middle of such stacks' channels, HSE06 gave a value for 43, and was 0.13 eV off on average (7% of the gap). That missed our marks, but beat predicting no change between like cases. Against 24 measured levels of transition metals placed likewise, HSE06 was 0.18 eV off on average (13% of the gap). That passed our check. Against 9 measured levels in insulators, which are less surely assigned, HSE06 gave a value for 7, and was 0.54 eV off on average (8% of the insulator's calculated gap), mostly too low. That missed our marks, but beat predicting no change between like cases. Against 36 measured valence offsets at insulators, HSE06 was 0.73 eV off on average (36% of their size), mostly too low. That missed our marks, but beat predicting no change between like cases. HSE06's isotropic hyperfine couplings were a median of 22% from 9 measured ones. That missed our marks, but beat predicting no change between like cases."], "members": [{"member": "0.5 Å into the amorphous HfO₂ from interface 1, amorphous InGa₃Zn₂O₈ under amorphous HfO₂ (at Hf161, which was bonded to six O)", "note": "In HSE06's charge 0 and −1 the atoms that have moved or rebonded reach nearly or right across the cell, so that form may need its own periodic images. A cell of twice the area gave no check of it.", "HSE06": 8.48, "HISS": 9.22, "r²SCAN": 7.74}, {"member": "1.7 Å into the amorphous HfO₂ from interface 1, amorphous InGa₃Zn₂O₈ under amorphous HfO₂ (at Hf174, which was bonded to five O)", "HSE06": 8.0, "HISS": 8.87, "r²SCAN": 7.2}, {"member": "1.9 Å into the amorphous HfO₂ from interface 1, amorphous InGa₃Zn₂O₈ under amorphous HfO₂ (at Hf178, which was bonded to six O)", "note": "In HSE06's charge +1 the stack's own anions have bonded to each other (O97–O193), which takes two holes. A level that makes such a bond may be the stack's own, and the search reaches it beside only some defects. In HSE06's charge +1 the atoms that have moved or rebonded reach nearly or right across the cell, so that form may need its own periodic images. ", "HSE06": 8.47, "HISS": 9.26, "r²SCAN": 7.69}, {"member": "6.1 Å into the amorphous HfO₂ from interface 1, amorphous InGa₃Zn₂O₈ under amorphous HfO₂ (at Hf180, which was bonded to seven O)", "note": "In HSE06 these atoms have left their sites in the clean stack, by up to 1.8 Å: in charge +2 and +1, O239. The energies and levels of such a charge include that rearrangement. In HSE06's charge +2 and +1 the stack's own anions have bonded to each other (O239–O248), which takes two holes. A level that makes such a bond may be the stack's own, and the search reaches it beside only some defects. ", "HSE06": 9.17, "HISS": 9.98, "r²SCAN": 8.42}], "agreement": {"margin": 0.05, "all methods": {"on_each_member's_sign": {"agree": 4, "disagree": 0}, "on_each_pair's_order": {"agree": 5, "disagree": 0, "too_close_to_tell": 1}}, "HISS against HSE06": {"on_each_member's_sign": {"agree": 4, "disagree": 0}, "on_each_pair's_order": {"agree": 5, "disagree": 0, "too_close_to_tell": 1}, "mean_difference": 0.802, "mean_absolute_difference_as_percent_of_the_mean_size": 9.4, "mean_absolute_difference_in_changes_between_members_as_percent_of_their_mean_size": 11.6}, "r²SCAN against HSE06": {"on_each_member's_sign": {"agree": 4, "disagree": 0}, "on_each_pair's_order": {"agree": 5, "disagree": 0, "too_close_to_tell": 1}, "mean_difference": -0.768, "mean_absolute_difference_as_percent_of_the_mean_size": 9.0, "mean_absolute_difference_in_changes_between_members_as_percent_of_their_mean_size": 6.0}}}, {"quantity": "the level +1/0, in eV over the valence edge of amorphous InGa₃Zn₂O₈", "methods_and_checks": ["Plane-wave PAW DFT, with waves that fade out about a cutoff of 510 eV and end at 561, the one k-point (¼, ¼, ¼) and 0.01 eV of Gaussian smearing. The meta-GGA r²SCAN and the screened hybrid HSE06 each relaxed all the atoms, at a fixed lattice. Each cell is a periodic stack of 200 to 350 atoms or so, and a charge's images are corrected for in a model of layered dielectrics. Each charge has the lowest form that a search found near that site with the charge kept at the defect. Where a level lies outside the stack's gap, one of its charges is only metastable, and may lie several eV over a form that gives its carrier to the bands. A layer's band edges are calculated apart, in the same functional on a k-mesh, and lined up by the potential at its inner atoms. They are the bulk material's, and lack a thin layer's confinement, though a monolayer's are those of the lone sheet. A crystal's have r²SCAN's shift from spin–orbit coupling, which nothing else has, and a glass's lie in the tails of its bands. Against 10 measured levels of dangling bonds at Si and SiC under SiO₂, HSE06 was 0.58 eV off on average (28% of the gap). That failed our check, as it did no better between like cases than predicting no change. On Si its +1/0 levels were on average 0.31 eV too low (28%), and its 0/−1 levels 0.13 eV too high (12%). On SiC those of a C adatom over a second-layer C, which may not be the measured centre, were 2.01 eV too high (62%). Against 46 measured levels of main-group defects in bulk crystals, placed in the middle of such stacks' channels, HSE06 gave a value for 43, and was 0.13 eV off on average (7% of the gap). That missed our marks, but beat predicting no change between like cases. Against 24 measured levels of transition metals placed likewise, HSE06 was 0.18 eV off on average (13% of the gap). That passed our check. Against 9 measured levels in insulators, which are less surely assigned, HSE06 gave a value for 7, and was 0.54 eV off on average (8% of the insulator's calculated gap), mostly too low. That missed our marks, but beat predicting no change between like cases. Against 36 measured valence offsets at insulators, HSE06 was 0.73 eV off on average (36% of their size), mostly too low. That missed our marks, but beat predicting no change between like cases. HSE06's isotropic hyperfine couplings were a median of 22% from 9 measured ones. That missed our marks, but beat predicting no change between like cases."], "members": [{"member": "1.9 Å into the amorphous HfO₂ from interface 1, amorphous InGa₃Zn₂O₈ under amorphous HfO₂ (at Hf178, which was bonded to six O)", "note": "In HSE06 these two charges are never the lowest together. In HSE06's charge +1 the stack's own anions have bonded to each other (O97–O193), which takes two holes. A level that makes such a bond may be the stack's own, and the search reaches it beside only some defects. In HSE06's charge +1 the atoms that have moved or rebonded reach nearly or right across the cell, so that form may need its own periodic images. ", "HSE06": 2.19, "HISS": 2.79, "TASK": 0.92, "r²SCAN": 1.04}, {"member": "6.1 Å into the amorphous HfO₂ from interface 1, amorphous InGa₃Zn₂O₈ under amorphous HfO₂ (at Hf180, which was bonded to seven O)", "note": "In HSE06 these two charges are never the lowest together. In HSE06 these atoms have left their sites in the clean stack, by up to 1.8 Å: in charge +2 and +1, O239. The energies and levels of such a charge include that rearrangement. In HSE06's charge +2 and +1 the stack's own anions have bonded to each other (O239–O248), which takes two holes. A level that makes such a bond may be the stack's own, and the search reaches it beside only some defects. ", "HSE06": 2.17, "HISS": 2.59, "TASK": 1.09}], "agreement": {"margin": 0.05, "HISS against HSE06": {"on_each_member's_sign": {"agree": 2, "disagree": 0}, "on_each_pair's_order": {"agree": 0, "disagree": 0, "too_close_to_tell": 1}, "mean_difference": 0.51, "mean_absolute_difference_as_percent_of_the_mean_size": 23.4, "mean_absolute_difference_in_changes_between_members_as_percent_of_their_mean_size": null}, "TASK against HSE06": {"on_each_member's_sign": {"agree": 2, "disagree": 0}, "on_each_pair's_order": {"agree": 0, "disagree": 0, "too_close_to_tell": 1}, "mean_difference": -1.17, "mean_absolute_difference_as_percent_of_the_mean_size": 53.9, "mean_absolute_difference_in_changes_between_members_as_percent_of_their_mean_size": null}}}, {"quantity": "the level +1/−1, in eV over the valence edge of amorphous InGa₃Zn₂O₈", "methods_and_checks": ["Plane-wave PAW DFT, with waves that fade out about a cutoff of 510 eV and end at 561, the one k-point (¼, ¼, ¼) and 0.01 eV of Gaussian smearing. The meta-GGA r²SCAN and the screened hybrid HSE06 each relaxed all the atoms, at a fixed lattice. Each cell is a periodic stack of 200 to 350 atoms or so, and a charge's images are corrected for in a model of layered dielectrics. Each charge has the lowest form that a search found near that site with the charge kept at the defect. Where a level lies outside the stack's gap, one of its charges is only metastable, and may lie several eV over a form that gives its carrier to the bands. A layer's band edges are calculated apart, in the same functional on a k-mesh, and lined up by the potential at its inner atoms. They are the bulk material's, and lack a thin layer's confinement, though a monolayer's are those of the lone sheet. A crystal's have r²SCAN's shift from spin–orbit coupling, which nothing else has, and a glass's lie in the tails of its bands. Against 10 measured levels of dangling bonds at Si and SiC under SiO₂, HSE06 was 0.58 eV off on average (28% of the gap). That failed our check, as it did no better between like cases than predicting no change. On Si its +1/0 levels were on average 0.31 eV too low (28%), and its 0/−1 levels 0.13 eV too high (12%). On SiC those of a C adatom over a second-layer C, which may not be the measured centre, were 2.01 eV too high (62%). Against 46 measured levels of main-group defects in bulk crystals, placed in the middle of such stacks' channels, HSE06 gave a value for 43, and was 0.13 eV off on average (7% of the gap). That missed our marks, but beat predicting no change between like cases. Against 24 measured levels of transition metals placed likewise, HSE06 was 0.18 eV off on average (13% of the gap). That passed our check. Against 9 measured levels in insulators, which are less surely assigned, HSE06 gave a value for 7, and was 0.54 eV off on average (8% of the insulator's calculated gap), mostly too low. That missed our marks, but beat predicting no change between like cases. Against 36 measured valence offsets at insulators, HSE06 was 0.73 eV off on average (36% of their size), mostly too low. That missed our marks, but beat predicting no change between like cases. HSE06's isotropic hyperfine couplings were a median of 22% from 9 measured ones. That missed our marks, but beat predicting no change between like cases."], "members": [{"member": "1.9 Å into the amorphous HfO₂ from interface 1, amorphous InGa₃Zn₂O₈ under amorphous HfO₂ (at Hf178, which was bonded to six O)", "note": "In HSE06's charge +1 the stack's own anions have bonded to each other (O97–O193), which takes two holes. A level that makes such a bond may be the stack's own, and the search reaches it beside only some defects. In HSE06's charge +1 the atoms that have moved or rebonded reach nearly or right across the cell, so that form may need its own periodic images. ", "HSE06": 1.86, "HISS": 2.32, "TASK": 0.8, "r²SCAN": 0.92}, {"member": "6.1 Å into the amorphous HfO₂ from interface 1, amorphous InGa₃Zn₂O₈ under amorphous HfO₂ (at Hf180, which was bonded to seven O)", "note": "In HSE06 these atoms have left their sites in the clean stack, by up to 1.8 Å: in charge +2 and +1, O239. The energies and levels of such a charge include that rearrangement. In HSE06's charge +2 and +1 the stack's own anions have bonded to each other (O239–O248), which takes two holes. A level that makes such a bond may be the stack's own, and the search reaches it beside only some defects. ", "HSE06": 1.8, "HISS": 2.34, "TASK": 0.76}], "agreement": {"margin": 0.05, "HISS against HSE06": {"on_each_member's_sign": {"agree": 2, "disagree": 0}, "on_each_pair's_order": {"agree": 0, "disagree": 0, "too_close_to_tell": 1}, "mean_difference": 0.5, "mean_absolute_difference_as_percent_of_the_mean_size": 27.3, "mean_absolute_difference_in_changes_between_members_as_percent_of_their_mean_size": 133.3}, "TASK against HSE06": {"on_each_member's_sign": {"agree": 2, "disagree": 0}, "on_each_pair's_order": {"agree": 0, "disagree": 0, "too_close_to_tell": 1}, "mean_difference": -1.05, "mean_absolute_difference_as_percent_of_the_mean_size": 57.4, "mean_absolute_difference_in_changes_between_members_as_percent_of_their_mean_size": 33.3}}}, {"quantity": "the formation energy of charge +1, in eV, with atoms exchanged with their elements and the Fermi level at the valence edge of amorphous InGa₃Zn₂O₈", "methods_and_checks": ["Plane-wave PAW DFT, with waves that fade out about a cutoff of 510 eV and end at 561, the one k-point (¼, ¼, ¼) and 0.01 eV of Gaussian smearing. The meta-GGA r²SCAN and the screened hybrid HSE06 each relaxed all the atoms, at a fixed lattice. Each cell is a periodic stack of 200 to 350 atoms or so, and a charge's images are corrected for in a model of layered dielectrics. Each charge has the lowest form that a search found near that site with the charge kept at the defect. Where a level lies outside the stack's gap, one of its charges is only metastable, and may lie several eV over a form that gives its carrier to the bands. A layer's band edges are calculated apart, in the same functional on a k-mesh, and lined up by the potential at its inner atoms. They are the bulk material's, and lack a thin layer's confinement, though a monolayer's are those of the lone sheet. A crystal's have r²SCAN's shift from spin–orbit coupling, which nothing else has, and a glass's lie in the tails of its bands. Against 10 measured levels of dangling bonds at Si and SiC under SiO₂, HSE06 was 0.58 eV off on average (28% of the gap). That failed our check, as it did no better between like cases than predicting no change. On Si its +1/0 levels were on average 0.31 eV too low (28%), and its 0/−1 levels 0.13 eV too high (12%). On SiC those of a C adatom over a second-layer C, which may not be the measured centre, were 2.01 eV too high (62%). Against 46 measured levels of main-group defects in bulk crystals, placed in the middle of such stacks' channels, HSE06 gave a value for 43, and was 0.13 eV off on average (7% of the gap). That missed our marks, but beat predicting no change between like cases. Against 24 measured levels of transition metals placed likewise, HSE06 was 0.18 eV off on average (13% of the gap). That passed our check. Against 9 measured levels in insulators, which are less surely assigned, HSE06 gave a value for 7, and was 0.54 eV off on average (8% of the insulator's calculated gap), mostly too low. That missed our marks, but beat predicting no change between like cases. Against 36 measured valence offsets at insulators, HSE06 was 0.73 eV off on average (36% of their size), mostly too low. That missed our marks, but beat predicting no change between like cases. HSE06's isotropic hyperfine couplings were a median of 22% from 9 measured ones. That missed our marks, but beat predicting no change between like cases."], "members": [{"member": "1.9 Å into the amorphous HfO₂ from interface 1, amorphous InGa₃Zn₂O₈ under amorphous HfO₂ (at Hf178, which was bonded to six O)", "note": "In HSE06's charge +1 the stack's own anions have bonded to each other (O97–O193), which takes two holes. A level that makes such a bond may be the stack's own, and the search reaches it beside only some defects. In HSE06's charge +1 the atoms that have moved or rebonded reach nearly or right across the cell, so that form may need its own periodic images. ", "HSE06": 4.76, "HISS": 4.63, "r²SCAN": 5.85}, {"member": "6.1 Å into the amorphous HfO₂ from interface 1, amorphous InGa₃Zn₂O₈ under amorphous HfO₂ (at Hf180, which was bonded to seven O)", "note": "In HSE06 these atoms have left their sites in the clean stack, by up to 1.8 Å: in charge +2 and +1, O239. The energies and levels of such a charge include that rearrangement. In HSE06's charge +2 and +1 the stack's own anions have bonded to each other (O239–O248), which takes two holes. A level that makes such a bond may be the stack's own, and the search reaches it beside only some defects. ", "HSE06": 5.57, "HISS": 5.31}], "agreement": {"margin": 0.05, "all methods": {"on_each_member's_sign": {"agree": 2, "disagree": 0}, "on_each_pair's_order": {"agree": 1, "disagree": 0}}, "HISS against HSE06": {"on_each_member's_sign": {"agree": 2, "disagree": 0}, "on_each_pair's_order": {"agree": 1, "disagree": 0}, "mean_difference": -0.195, "mean_absolute_difference_as_percent_of_the_mean_size": 3.8, "mean_absolute_difference_in_changes_between_members_as_percent_of_their_mean_size": 16.0}}}]}